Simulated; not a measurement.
{"formula": "Cs3Bi2Br9", "space_group": "P-3m1", "property": "relaxed structure and ground state", "method": {"name": "revPBE+D3", "program": "dft", "in_general": "The crystal is relaxed with density functional theory in a plane-wave PAW code, using revPBE+D3, with spin. That is revPBE, a GGA functional, with the D3(BJ) correction for dispersion forces. DFT starts from a learned potential's guess (PET-MAD or PET-OMat) where that lies near the starting structure, and from the starting structure too where the guess goes far. A few collinear magnetic orders are tried wherever a moment survives, and the relaxation keeps the starting symmetry unless such an order lowers it. All this is at 0 K, for perfectly ordered crystals, without zero-point energy, spin–orbit coupling or a Hubbard U.", "caveats": ["Spin–orbit coupling, which is left out, may narrow this gap. In our tests on 266 insulators with bismuth, pooled over methods from PBE and r²SCAN to hybrids and G₀W₀, it took 0.45 eV off the gap in the median, and up to 1.7."]}, "values": {"volume_Å3_per_atom": 39.69, "density_g_per_cm3": 4.59, "formation_energy_eV_per_atom": -1.286, "band_gap_eV": 2.56, "least_direct_gap_eV": 2.57, "magnetic_order": "none"}, "structure": {"cell": {"a": 8.033, "c": 9.944}, "sites": [["Cs", "1a", 0, 0, 0], ["Cs", "2d", "1/3", "2/3", 0.3353], ["Bi", "2d", "1/3", "2/3", 0.8095], ["Br", "3e", 0.5, 0, 0], ["Br", "6i", 0.1656, 0.8344, 0.662]], "relaxed_in": "revPBE+D3", "starting_structure": "a measured one from the Crystallography Open Database", "before_relaxation": {"space_group": "P-3m1", "cell": {"a": 7.972, "c": 9.867}, "sites": [["Cs", "1a", 0, 0, 0], ["Cs", "2d", "1/3", "2/3", 0.3331], ["Bi", "2d", "1/3", "2/3", 0.8082], ["Br", "3e", 0.5, 0, 0], ["Br", "6i", 0.1676, 0.8324, 0.6606]]}}, "measured": ["Measured at an unlisted temperature: a = 7.972 Å and c = 9.867 Å (Lazarini, Acta Crystallographica B 33, 2961, 1977; COD 2106376). The relaxed volume is 2.3% larger. In the measured cell, the relaxed fractional coordinates put every atom within 0.04 Å of its measured place."], "notes_on_the_results": {"notes": ["Relaxed Cs₃Bi₂Br₉: space group P-3m1, 14 atoms in the primitive cell, 39.69 Å³ per atom, 4.59 g/cm³", "Neighbours: Cs1 has 12 Br (6 at 4.02 and 6 at 4.07 Å) [CsBr₁₂ cuboctahedron]. Cs2 has 12 Br (3 at 4.00, 6 at 4.02 and 3 at 4.06 Å) [CsBr₁₂ cuboctahedron]. Bi has 6 Br (3 at 2.76 and 3 at 2.99 Å) [BiBr₆ octahedron, angles 84 to 94°]. Br1 has 2 Bi at 2.99 Å (180° apart) and 4 Cs (2 at 4.02 and 2 at 4.06 Å). Br2 has 1 Bi at 2.76 Å and 4 Cs (1 at 4.00, 2 at 4.02 and 1 at 4.07 Å).", "Formation energy: −1.286 eV per atom, from bcc Cs (space group Im-3m), rhombohedral Bi (space group R-3m) and solid Br₂ (space group Cmce).", "Magnetism: no moments survive from a start with parallel spins.", "Band gap (revPBE+D3): 2.56 eV, indirect, from a point near k = (0.13, 0.07, 0) to Γ. At their nearest, the two edges' k-points lie 0.16 Å⁻¹ apart. The least direct gap is 2.57 eV, at Γ. Spin–orbit coupling, which is left out, may narrow this gap. In our tests on 266 insulators with bismuth, pooled over methods from PBE and r²SCAN to hybrids and G₀W₀, it took 0.45 eV off the gap in the median, and up to 1.7. Here k is in the reciprocal axes of the conventional cell."]}, "run_times": {"this_calculation": ["revPBE+D3 single point (14 atoms, 18 k-points, spin-polarised): 17 s on 4 vCPUs (AMD EPYC).", "revPBE+D3 relaxation (14 atoms, 18 k-points, 7 steps): 18 s on 4 vCPUs (AMD EPYC).", "revPBE+D3 relaxation (14 atoms, 100 k-points, 2 steps): 7 s on 16 vCPUs (Intel Xeon).", "revPBE+D3 single point with band energies, 2 runs (14 atoms, 18 k-points): 11 s (bands at 19 k-points) and 14 s (bands at 50 k-points) on 4 vCPUs (AMD EPYC).", "s-dftd3, D3 dispersion energies at several volumes (14 atoms): 1 s on 4 vCPUs (Intel Xeon).", "Together these used 5.9 vCPU-minutes."]}}